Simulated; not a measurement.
{"material": "amorphous Mg₀.₇Al₀.₃O₁.₁₅ on 4H-SiC", "family": "amorphous insulators on GaN and silicon carbide", "design": {"channel": "4H-SiC", "host": "Mg", "guest": "Al", "share": 0.3, "nitrogen": 0}, "what": "one periodic stack of partly crystallised Mg₀.₇Al₀.₃O₁.₁₅ and 4H-SiC(0001), with two interfaces", "formula": "Al16Mg38C120H24O74Si120", "method": "Quenched from the melt with the learned potential PET-MAD, and partly relaxed in r²SCAN with the channel's inner planes held. The barriers use this stack's line-up, HSE06 edges for the channel, and dielectric-dependent PBE0 edges for the vibrating glass. The channel is two mirrored halves, whose backs are capped with hydrogen and face each other across a gap.", "check_against_measurements": {"summary": "Barriers for holes were compared with 18 photoemission values from three groups, mostly of simple oxides on GaN. A change of insulator within one group's values was 0.63 eV off, against 1.03 eV for predicting no change, but among the metal oxides alone it was hardly better than predicting no change. Barriers for electrons failed the same check (1.6 eV off, no better than no change), and oxynitrides, the interface's own dipole and the other properties are unchecked.", "properties": {"barrier for holes": {"bar": "missed, with an error in a change of 0.63 eV, where 0.5 was allowed and predicting no change gives 1.03", "least_change_taken_as_resolved": "0.65 eV"}}, "failed": {"barrier for electrons": "an error in a change of 1.63 eV, against a bar of 0.50 and 1.60 for predicting no change"}}, "known_limit": "Against 12 measured cases on GaN and SiC, ten of this method's conduction edges were within about 0.8 eV, as often high as low. MgO's was about 3 eV too low, and that of an oxide of Al and Ti 1.5 eV too high. So a change in the barrier for electrons between insulators was no better than predicting none.", "caveats": ["By our own rule, a cell is partly crystallised if its cations' strongest Bragg peak is over half a perfect crystal's. Glassy ones have 0.15 to 0.4 of it, and some lie between.", "The hybrid's gaps of these glasses can miss those of real films by about 2 eV either way. Silica's is 9.9 eV against a measured 8.9 (Afanas'ev and Stesmans, 2000), and MgO's barriers on GaN are 2.3 eV for holes and 0.1 for electrons, against a measured 1.2 and 2.8 (Supardan and colleagues, 2019)."], "why_null": "On GaN, this method put the conduction edge about 3 eV too low for MgO, and 1.5 eV too high for an oxide of Al and Ti, so it gives no barrier for electrons for insulators like those.", "quench_ps": 14.1, "partly_crystallised": true, "strongest_bragg_peak_of_the_cations": 0.524, "barriers_ev": {"electrons": null, "holes": 2.328}, "r2scan_gap_at_one_k_point_ev": 2.662, "largest_force_left_ev_angstrom": 0.131, "structure_from_learned_potential": {"lattice_angstrom": [[9.228, 5.328, 0.0], [-9.228, 5.328, 0.0], [0.0, 0.0, 45.102]], "sites_fractional": [["Si", 0.0034, 0.5097, 0.6084], ["Si", 0.1734, 0.8412, 0.6089], ["Si", 0.0037, 0.0103, 0.6079], ["Si", 0.1735, 0.343, 0.6082], ["Si", 0.3392, 0.6738, 0.6074], ["Si", 0.3394, 0.1749, 0.6078], ["Si", 0.5032, 0.5082, 0.6074], ["Si", 0.6715, 0.8426, 0.6068], ["Si", 0.5047, 0.0056, 0.6078], ["Si", 0.6736, 0.3428, 0.6078], ["Si", 0.8372, 0.6724, 0.6075], ["Si", 0.8376, 0.1737, 0.6078], ["C", 0.1708, 0.6726, 0.5943], ["C", 0.3386, 0.0072, 0.594], ["C", 0.1719, 0.1748, 0.5941], ["C", 0.337, 0.5066, 0.5933], ["C", 0.5039, 0.8396, 0.5934], ["C", 0.5059, 0.3413, 0.5941], ["C", 0.6705, 0.6741, 0.5939], ["C", 0.8368, 0.0074, 0.5933], ["C", 0.6706, 0.1735, 0.5943], ["C", 0.8381, 0.5065, 0.5933], ["C", 0.0047, 0.841, 0.595], ["C", 0.0044, 0.3411, 0.5949], ["Si", 0.1671, 0.6674, 0.5521], ["Si", 0.334, 0.001, 0.552], ["Si", 0.1676, 0.168, 0.552], ["Si", 0.3336, 0.5008, 0.5516], ["Si", 0.5004, 0.8342, 0.5516], ["Si", 0.501, 0.3345, 0.5519], ["Si", 0.6672, 0.6678, 0.5518], ["Si", 0.8338, 0.0012, 0.5515], ["Si", 0.6671, 0.1677, 0.552], ["Si", 0.8341, 0.5009, 0.5516], ["Si", 0.0009, 0.8348, 0.5524], ["Si", 0.0008, 0.3347, 0.5522], ["C", 0.1667, 0.5, 0.5379], ["C", 0.3333, 0.8333, 0.5379], ["C", 0.1667, 1.0, 0.5379], ["C", 0.3333, 0.3333, 0.5379], ["C", 0.5, 0.6667, 0.5379], ["C", 0.5, 0.1667, 0.5379], ["C", 0.6667, 0.5, 0.5379], ["C", 0.8333, 0.8333, 0.5379], ["C", 0.6667, 1.0, 0.5379], ["C", 0.8333, 0.3333, 0.5379], ["C", 0.0, 0.6667, 0.5379], ["C", 0.0, 0.1667, 0.5379], ["Si", 0.1667, 0.5, 0.496], ["Si", 0.3333, 0.8333, 0.496], ["Si", 0.1667, 1.0, 0.496], ["Si", 0.3333, 0.3333, 0.496], ["Si", 0.5, 0.6667, 0.496], ["Si", 0.5, 0.1667, 0.496], ["Si", 0.6667, 0.5, 0.496], ["Si", 0.8333, 0.8333, 0.496], ["Si", 0.6667, 1.0, 0.496], ["Si", 0.8333, 0.3333, 0.496], ["Si", 0.0, 0.6667, 0.496], ["Si", 0.0, 0.1667, 0.496], ["C", 0.1667, 0.6667, 0.482], ["C", 0.3333, 0.0, 0.482], ["C", 0.1667, 0.1667, 0.482], ["C", 0.3333, 0.5, 0.482], ["C", 0.5, 0.8333, 0.482], ["C", 0.5, 0.3333, 0.482], ["C", 0.6667, 0.6667, 0.482], ["C", 0.8333, 0.0, 0.482], ["C", 0.6667, 0.1667, 0.482], ["C", 0.8333, 0.5, 0.482], ["C", 0.0, 0.8333, 0.482], ["C", 0.0, 0.3333, 0.482], ["Si", 0.1667, 0.6667, 0.4401], ["Si", 0.3333, 0.0, 0.4401], ["Si", 0.1667, 0.1667, 0.4401], ["Si", 0.3333, 0.5, 0.4401], ["Si", 0.5, 0.8333, 0.4401], ["Si", 0.5, 0.3333, 0.4401], ["Si", 0.6667, 0.6667, 0.4401], ["Si", 0.8333, 0.0, 0.4401], ["Si", 0.6667, 0.1667, 0.4401], ["Si", 0.8333, 0.5, 0.4401], ["Si", 0.0, 0.8333, 0.4401], ["Si", 0.0, 0.3333, 0.4401], ["C", 1.0, 0.5, 0.4263], ["C", 0.1667, 0.8333, 0.4263], ["C", 0.0, 0.0, 0.4263], ["C", 0.1667, 0.3333, 0.4263], ["C", 0.3333, 0.6667, 0.4263], ["C", 0.3333, 0.1667, 0.4263], ["C", 0.5, 0.5, 0.4263], ["C", 0.6667, 0.8333, 0.4263], ["C", 0.5, 1.0, 0.4263], ["C", 0.6667, 0.3333, 0.4263], ["C", 0.8333, 0.6667, 0.4263], ["C", 0.8333, 0.1667, 0.4263], ["Si", 1.0, 0.5, 0.3843], ["Si", 0.1667, 0.8333, 0.3843], ["Si", 0.0, 0.0, 0.3843], ["Si", 0.1667, 0.3333, 0.3843], ["Si", 0.3333, 0.6667, 0.3843], ["Si", 0.3333, 0.1667, 0.3843], ["Si", 0.5, 0.5, 0.3843], ["Si", 0.6667, 0.8333, 0.3843], ["Si", 0.5, 1.0, 0.3843], ["Si", 0.6667, 0.3333, 0.3843], ["Si", 0.8333, 0.6667, 0.3843], ["Si", 0.8333, 0.1667, 0.3843], ["C", 0.1667, 0.6667, 0.3703], ["C", 0.3333, 0.0, 0.3703], ["C", 0.1667, 0.1667, 0.3703], ["C", 0.3333, 0.5, 0.3703], ["C", 0.5, 0.8333, 0.3703], ["C", 0.5, 0.3333, 0.3703], ["C", 0.6667, 0.6667, 0.3703], ["C", 0.8333, 0.0, 0.3703], ["C", 0.6667, 0.1667, 0.3703], ["C", 0.8333, 0.5, 0.3703], ["C", 0.0, 0.8333, 0.3703], ["C", 0.0, 0.3333, 0.3703], ["H", 0.1667, 0.6667, 0.3466], ["H", 0.3333, 0.0, 0.3466], ["H", 0.1667, 0.1667, 0.3466], ["H", 0.3333, 0.5, 0.3466], ["H", 0.5, 0.8333, 0.3466], ["H", 0.5, 0.3333, 0.3466], ["H", 0.6667, 0.6667, 0.3466], ["H", 0.8333, 0.0, 0.3466], ["H", 0.6667, 0.1667, 0.3466], ["H", 0.8333, 0.5, 0.3466], ["H", 0.0, 0.8333, 0.3466], ["H", 0.0, 0.3333, 0.3466], ["Si", 0.9967, 0.4977, 0.9989], ["Si", 0.1646, 0.8353, 0.9978], ["Si", 0.9971, 0.9987, 0.9996], ["Si", 0.1669, 0.3346, 0.0024], ["Si", 0.3305, 0.6647, 0.0007], ["Si", 0.336, 0.1682, 0.0009], ["Si", 0.498, 0.4965, 0.0006], ["Si", 0.6649, 0.8307, 0.9996], ["Si", 0.4957, 0.9953, 0.0024], ["Si", 0.6683, 0.3339, 0.0014], ["Si", 0.8346, 0.6662, 0.9973], ["Si", 0.8284, 0.1623, 0.9994], ["C", 0.1637, 0.6671, 0.0127], ["C", 0.3308, 0.9995, 0.0139], ["C", 0.1678, 0.1663, 0.0137], ["C", 0.3331, 0.5004, 0.0149], ["C", 0.4978, 0.8305, 0.0144], ["C", 0.5007, 0.3325, 0.0146], ["C", 0.6661, 0.6645, 0.0128], ["C", 0.831, 0.9987, 0.0136], ["C", 0.6647, 0.1641, 0.0143], ["C", 0.8334, 0.4999, 0.0137], ["C", 0.9996, 0.8337, 0.013], ["C", 0.9964, 0.3303, 0.0135], ["Si", 0.1656, 0.6669, 0.0553], ["Si", 0.3322, 0.9997, 0.0561], ["Si", 0.167, 0.1662, 0.056], ["Si", 0.3336, 0.5005, 0.0564], ["Si", 0.4997, 0.8326, 0.0562], ["Si", 0.5002, 0.3333, 0.0564], ["Si", 0.6671, 0.6665, 0.0552], ["Si", 0.8328, 0.9996, 0.0557], ["Si", 0.6669, 0.1663, 0.0562], ["Si", 0.8337, 0.5006, 0.0556], ["Si", 0.9998, 0.833, 0.0551], ["Si", 0.9989, 0.3328, 0.0558], ["C", 0.1667, 0.5, 0.0697], ["C", 0.3333, 0.8333, 0.0697], ["C", 0.1667, 1.0, 0.0697], ["C", 0.3333, 0.3333, 0.0697], ["C", 0.5, 0.6667, 0.0697], ["C", 0.5, 0.1667, 0.0697], ["C", 0.6667, 0.5, 0.0697], ["C", 0.8333, 0.8333, 0.0697], ["C", 0.6667, 1.0, 0.0697], ["C", 0.8333, 0.3333, 0.0697], ["C", 0.0, 0.6667, 0.0697], ["C", 0.0, 0.1667, 0.0697], ["Si", 0.1667, 0.5, 0.1117], ["Si", 0.3333, 0.8333, 0.1117], ["Si", 0.1667, 1.0, 0.1117], ["Si", 0.3333, 0.3333, 0.1117], ["Si", 0.5, 0.6667, 0.1117], ["Si", 0.5, 0.1667, 0.1117], ["Si", 0.6667, 0.5, 0.1117], ["Si", 0.8333, 0.8333, 0.1117], ["Si", 0.6667, 1.0, 0.1117], ["Si", 0.8333, 0.3333, 0.1117], ["Si", 0.0, 0.6667, 0.1117], ["Si", 0.0, 0.1667, 0.1117], ["C", 0.1667, 0.6667, 0.1256], ["C", 0.3333, 0.0, 0.1256], ["C", 0.1667, 0.1667, 0.1256], ["C", 0.3333, 0.5, 0.1256], ["C", 0.5, 0.8333, 0.1256], ["C", 0.5, 0.3333, 0.1256], ["C", 0.6667, 0.6667, 0.1256], ["C", 0.8333, 0.0, 0.1256], ["C", 0.6667, 0.1667, 0.1256], ["C", 0.8333, 0.5, 0.1256], ["C", 0.0, 0.8333, 0.1256], ["C", 0.0, 0.3333, 0.1256], ["Si", 0.1667, 0.6667, 0.1675], ["Si", 0.3333, 0.0, 0.1675], ["Si", 0.1667, 0.1667, 0.1675], ["Si", 0.3333, 0.5, 0.1675], ["Si", 0.5, 0.8333, 0.1675], ["Si", 0.5, 0.3333, 0.1675], ["Si", 0.6667, 0.6667, 0.1675], ["Si", 0.8333, 0.0, 0.1675], ["Si", 0.6667, 0.1667, 0.1675], ["Si", 0.8333, 0.5, 0.1675], ["Si", 0.0, 0.8333, 0.1675], ["Si", 0.0, 0.3333, 0.1675], ["C", 1.0, 0.5, 0.1813], ["C", 0.1667, 0.8333, 0.1813], ["C", 0.0, 0.0, 0.1813], ["C", 0.1667, 0.3333, 0.1813], ["C", 0.3333, 0.6667, 0.1813], ["C", 0.3333, 0.1667, 0.1813], ["C", 0.5, 0.5, 0.1813], ["C", 0.6667, 0.8333, 0.1813], ["C", 0.5, 1.0, 0.1813], ["C", 0.6667, 0.3333, 0.1813], ["C", 0.8333, 0.6667, 0.1813], ["C", 0.8333, 0.1667, 0.1813], ["Si", 1.0, 0.5, 0.2233], ["Si", 0.1667, 0.8333, 0.2233], ["Si", 0.0, 0.0, 0.2233], ["Si", 0.1667, 0.3333, 0.2233], ["Si", 0.3333, 0.6667, 0.2233], ["Si", 0.3333, 0.1667, 0.2233], ["Si", 0.5, 0.5, 0.2233], ["Si", 0.6667, 0.8333, 0.2233], ["Si", 0.5, 1.0, 0.2233], ["Si", 0.6667, 0.3333, 0.2233], ["Si", 0.8333, 0.6667, 0.2233], ["Si", 0.8333, 0.1667, 0.2233], ["C", 0.1667, 0.6667, 0.2373], ["C", 0.3333, 0.0, 0.2373], ["C", 0.1667, 0.1667, 0.2373], ["C", 0.3333, 0.5, 0.2373], ["C", 0.5, 0.8333, 0.2373], ["C", 0.5, 0.3333, 0.2373], ["C", 0.6667, 0.6667, 0.2373], ["C", 0.8333, 0.0, 0.2373], ["C", 0.6667, 0.1667, 0.2373], ["C", 0.8333, 0.5, 0.2373], ["C", 0.0, 0.8333, 0.2373], ["C", 0.0, 0.3333, 0.2373], ["H", 0.1667, 0.6667, 0.261], ["H", 0.3333, 0.0, 0.261], ["H", 0.1667, 0.1667, 0.261], ["H", 0.3333, 0.5, 0.261], ["H", 0.5, 0.8333, 0.261], ["H", 0.5, 0.3333, 0.261], ["H", 0.6667, 0.6667, 0.261], ["H", 0.8333, 0.0, 0.261], ["H", 0.6667, 0.1667, 0.261], ["H", 0.8333, 0.5, 0.261], ["H", 0.0, 0.8333, 0.261], ["H", 0.0, 0.3333, 0.261], ["Mg", 0.6913, 0.6989, 0.6689], ["O", 0.8637, 0.2045, 0.8041], ["Al", 0.3482, 0.5188, 0.6685], ["O", 0.3296, 0.6606, 0.9642], ["O", 0.1839, 0.1821, 0.9211], ["O", 0.8267, 0.6574, 0.6434], ["O", 0.4456, 0.6807, 0.8536], ["O", 0.7656, 0.8354, 0.8426], ["O", 0.5068, 0.1765, 0.6946], ["Mg", 0.8624, 0.8463, 0.7664], ["O", 0.355, 0.3741, 0.6931], ["O", 0.1189, 0.033, 0.7973], ["O", 0.5698, 0.2355, 0.8594], ["Al", 0.317, 0.3345, 0.9429], ["O", 0.7261, 0.1692, 0.7421], ["O", 0.1502, 0.6509, 0.9144], ["Al", 0.5111, 0.1635, 0.9498], ["Mg", 0.3645, 0.6973, 0.7196], ["Al", 0.5372, 0.089, 0.8797], ["O", 0.1736, 0.3386, 0.9655], ["O", 0.3761, 0.5559, 0.7454], ["Al", 0.4881, 0.8326, 0.8766], ["O", 0.0128, 0.3597, 0.7476], ["O", 0.0431, 0.5216, 0.7993], ["Mg", 0.1136, 0.2422, 0.8866], ["O", 0.3522, 0.6773, 0.6442], ["Mg", 0.525, 0.5347, 0.7209], ["O", 0.4762, 0.4772, 0.9644], ["O", 0.3724, 0.914, 0.8795], ["Mg", 0.9629, 0.6577, 0.9301], ["O", 0.1928, 0.8141, 0.7896], ["O", 0.5007, 0.8101, 0.9151], ["O", 0.9062, 0.7172, 0.7908], ["Mg", 0.411, 0.4972, 0.8782], ["Mg", 0.3614, 0.4099, 0.7735], ["O", 0.0081, 0.3178, 0.9129], ["O", 0.3582, 0.1814, 0.9622], ["Mg", 0.6894, 0.5434, 0.7774], ["O", 0.8404, 0.1747, 0.6447], ["O", 0.3708, 0.8493, 0.6918], ["Al", 0.8528, 0.3535, 0.7321], ["O", 0.9867, 0.1782, 0.6935], ["Mg", 0.3155, 0.8029, 0.9368], ["O", 0.2428, 0.366, 0.8564], ["Mg", 0.5588, 0.7385, 0.7649], ["Mg", 0.4965, 0.0183, 0.7227], ["O", 0.0332, 0.8388, 0.9025], ["Mg", 0.0126, 0.4763, 0.89], ["O", 0.8541, 0.8838, 0.6918], ["O", 0.3496, 0.0551, 0.7507], ["Mg", 0.2355, 0.5227, 0.8332], ["Mg", 0.8138, 0.616, 0.7225], ["Mg", 0.407, 0.2334, 0.7269], ["Al", 0.6079, 0.6704, 0.8377], ["Al", 0.7205, 0.0883, 0.7774], ["O", 0.5043, 0.683, 0.6888], ["Mg", 0.4969, 0.656, 0.9417], ["O", 0.6517, 0.8296, 0.9637], ["O", 0.6025, 0.551, 0.8655], ["O", 0.7028, 0.6849, 0.7452], ["Al", 0.5195, 0.8528, 0.669], ["O", 0.5864, 0.14, 0.9175], ["O", 0.5784, 0.0714, 0.7996], ["Al", 0.839, 0.5246, 0.6686], ["O", 0.6804, 0.5228, 0.6902], ["O", 0.9922, 0.4847, 0.9627], ["O", 0.3452, 0.1828, 0.6441], ["Al", 0.9826, 0.5845, 0.8298], ["O", 0.189, 0.8437, 0.6444], ["O", 0.5231, 0.3971, 0.754], ["O", 0.1775, 0.8521, 0.9611], ["O", 0.7659, 0.9582, 0.7654], ["Al", 0.8532, 0.0264, 0.6673], ["Mg", 0.117, 0.9777, 0.9352], ["Mg", 0.182, 0.3634, 0.7237], ["O", 0.6613, 0.316, 0.9648], ["O", 0.9968, 0.5184, 0.6457], ["Mg", 0.005, 0.1791, 0.9437], ["O", 0.9991, 0.0122, 0.9638], ["Mg", 0.8084, 0.0344, 0.8424], ["O", 0.5589, 0.6101, 0.8007], ["Mg", 0.1759, 0.1811, 0.6701], ["O", 0.225, 0.228, 0.748], ["Mg", 0.8243, 0.3355, 0.9369], ["O", 0.9987, 0.0335, 0.6436], ["O", 0.8389, 0.4724, 0.9047], ["O", 0.8456, 0.6662, 0.9622], ["O", 0.4873, 0.9964, 0.965], ["O", 0.9816, 0.6942, 0.6942], ["O", 0.1856, 0.3687, 0.8], ["Mg", 0.3365, 0.0121, 0.6697], ["Mg", 0.0111, 0.3571, 0.671], ["Mg", 0.9408, 0.8738, 0.8664], ["O", 0.0279, 0.9014, 0.7408], ["Mg", 0.0283, 0.6459, 0.769], ["O", 0.8188, 0.1562, 0.9618], ["Al", 0.1826, 0.0515, 0.7578], ["O", 0.1853, 0.3595, 0.6451], ["O", 0.6767, 0.8556, 0.6439], ["Mg", 0.8163, 0.0443, 0.7229], ["Mg", 0.6986, 0.4397, 0.8713], ["O", 0.1082, 0.5799, 0.8552], ["O", 0.5122, 0.001, 0.6444], ["Mg", 0.6762, 0.186, 0.6711], ["O", 0.8011, 0.4575, 0.8334], ["Al", 0.0198, 0.8827, 0.7004], ["Mg", 0.1459, 0.2007, 0.8259], ["Mg", 0.6413, 0.9799, 0.94], ["Mg", 0.6785, 0.2497, 0.8233], ["O", 0.3461, 0.48, 0.9185], ["Al", 0.0234, 0.3564, 0.7867], ["O", 0.201, 0.5228, 0.6921], ["O", 0.47, 0.8562, 0.751], ["Mg", 0.1741, 0.6895, 0.6715], ["O", 0.8481, 0.3765, 0.6929], ["O", 0.037, 0.7769, 0.8429], ["O", 0.6415, 0.0074, 0.8673], ["O", 0.685, 0.3537, 0.6448], ["O", 0.1866, 0.0291, 0.6921], ["O", 0.4963, 0.5129, 0.6439], ["Al", 0.0723, 0.8542, 0.807], ["Mg", 0.3921, 0.9415, 0.7794], ["Mg", 0.5113, 0.3481, 0.6686], ["Mg", 0.1595, 0.7779, 0.8782], ["Mg", 0.167, 0.4991, 0.9388], ["O", 0.8467, 0.4977, 0.7503], ["O", 0.003, 0.0863, 0.8579], ["O", 0.6793, 0.0043, 0.689]]}, "structure_after_r2scan": {"lattice_angstrom": [[9.228, 5.328, 0.0], [-9.228, 5.328, 0.0], [0.0, 0.0, 45.102]], "sites_fractional": [["Si", 0.0003, 0.5055, 0.6082], ["Si", 0.1702, 0.8367, 0.6087], ["Si", 0.0004, 0.0059, 0.6077], ["Si", 0.1707, 0.3391, 0.6079], ["Si", 0.3367, 0.6699, 0.6072], ["Si", 0.3358, 0.1703, 0.6077], ["Si", 0.4999, 0.5038, 0.6073], ["Si", 0.6688, 0.8382, 0.6066], ["Si", 0.5016, 0.0012, 0.6077], ["Si", 0.6704, 0.3386, 0.6076], ["Si", 0.8341, 0.6679, 0.6076], ["Si", 0.8347, 0.1695, 0.6076], ["C", 0.1683, 0.6688, 0.5942], ["C", 0.3358, 0.0033, 0.594], ["C", 0.1689, 0.1709, 0.594], ["C", 0.3346, 0.5032, 0.5932], ["C", 0.5015, 0.8359, 0.5933], ["C", 0.5029, 0.3375, 0.5941], ["C", 0.6679, 0.6702, 0.5939], ["C", 0.834, 0.0036, 0.5931], ["C", 0.668, 0.1699, 0.5943], ["C", 0.8353, 0.503, 0.5932], ["C", 0.0017, 0.8372, 0.595], ["C", 0.0017, 0.3375, 0.5948], ["Si", 0.1667, 0.6668, 0.5522], ["Si", 0.3337, 0.0005, 0.5521], ["Si", 0.1671, 0.1674, 0.5521], ["Si", 0.3333, 0.5003, 0.5517], ["Si", 0.5, 0.8337, 0.5516], ["Si", 0.5006, 0.334, 0.552], ["Si", 0.6668, 0.6672, 0.5519], ["Si", 0.8333, 0.0005, 0.5516], ["Si", 0.6667, 0.1672, 0.5521], ["Si", 0.8338, 0.5004, 0.5517], ["Si", 0.0005, 0.8341, 0.5525], ["Si", 0.0004, 0.3342, 0.5523], ["C", 0.1667, 0.5, 0.5379], ["C", 0.3333, 0.8333, 0.5379], ["C", 0.1667, 1.0, 0.5379], ["C", 0.3333, 0.3333, 0.5379], ["C", 0.5, 0.6667, 0.5379], ["C", 0.5, 0.1667, 0.5379], ["C", 0.6667, 0.5, 0.5379], ["C", 0.8333, 0.8333, 0.5379], ["C", 0.6667, 1.0, 0.5379], ["C", 0.8333, 0.3333, 0.5379], ["C", 0.0, 0.6667, 0.5379], ["C", 0.0, 0.1667, 0.5379], ["Si", 0.1667, 0.5, 0.496], ["Si", 0.3333, 0.8333, 0.496], ["Si", 0.1667, 1.0, 0.496], ["Si", 0.3333, 0.3333, 0.496], ["Si", 0.5, 0.6667, 0.496], ["Si", 0.5, 0.1667, 0.496], ["Si", 0.6667, 0.5, 0.496], ["Si", 0.8333, 0.8333, 0.496], ["Si", 0.6667, 1.0, 0.496], ["Si", 0.8333, 0.3333, 0.496], ["Si", 0.0, 0.6667, 0.496], ["Si", 0.0, 0.1667, 0.496], ["C", 0.1667, 0.6667, 0.482], ["C", 0.3333, 0.0, 0.482], ["C", 0.1667, 0.1667, 0.482], ["C", 0.3333, 0.5, 0.482], ["C", 0.5, 0.8333, 0.482], ["C", 0.5, 0.3333, 0.482], ["C", 0.6667, 0.6667, 0.482], ["C", 0.8333, 0.0, 0.482], ["C", 0.6667, 0.1667, 0.482], ["C", 0.8333, 0.5, 0.482], ["C", 0.0, 0.8333, 0.482], ["C", 0.0, 0.3333, 0.482], ["Si", 0.1667, 0.6667, 0.4401], ["Si", 0.3333, 0.0, 0.4401], ["Si", 0.1667, 0.1667, 0.4401], ["Si", 0.3333, 0.5, 0.4401], ["Si", 0.5, 0.8333, 0.4401], ["Si", 0.5, 0.3333, 0.4401], ["Si", 0.6667, 0.6667, 0.4401], ["Si", 0.8333, 0.0, 0.4401], ["Si", 0.6667, 0.1667, 0.4401], ["Si", 0.8333, 0.5, 0.4401], ["Si", 0.0, 0.8333, 0.4401], ["Si", 0.0, 0.3333, 0.4401], ["C", 1.0, 0.5, 0.4263], ["C", 0.1667, 0.8333, 0.4263], ["C", 0.0, 0.0, 0.4263], ["C", 0.1667, 0.3333, 0.4263], ["C", 0.3333, 0.6667, 0.4263], ["C", 0.3333, 0.1667, 0.4263], ["C", 0.5, 0.5, 0.4263], ["C", 0.6667, 0.8333, 0.4263], ["C", 0.5, 1.0, 0.4263], ["C", 0.6667, 0.3333, 0.4263], ["C", 0.8333, 0.6667, 0.4263], ["C", 0.8333, 0.1667, 0.4263], ["Si", 1.0, 0.5, 0.3843], ["Si", 0.1667, 0.8333, 0.3843], ["Si", 0.0, 0.0, 0.3843], ["Si", 0.1667, 0.3333, 0.3843], ["Si", 0.3333, 0.6667, 0.3843], ["Si", 0.3333, 0.1667, 0.3843], ["Si", 0.5, 0.5, 0.3843], ["Si", 0.6667, 0.8333, 0.3843], ["Si", 0.5, 1.0, 0.3843], ["Si", 0.6667, 0.3333, 0.3843], ["Si", 0.8333, 0.6667, 0.3843], ["Si", 0.8333, 0.1667, 0.3843], ["C", 0.1667, 0.6667, 0.3703], ["C", 0.3333, 0.0, 0.3703], ["C", 0.1667, 0.1667, 0.3703], ["C", 0.3333, 0.5, 0.3703], ["C", 0.5, 0.8333, 0.3703], ["C", 0.5, 0.3333, 0.3703], ["C", 0.6667, 0.6667, 0.3703], ["C", 0.8333, 0.0, 0.3703], ["C", 0.6667, 0.1667, 0.3703], ["C", 0.8333, 0.5, 0.3703], ["C", 0.0, 0.8333, 0.3703], ["C", 0.0, 0.3333, 0.3703], ["H", 0.1667, 0.6667, 0.3466], ["H", 0.3333, 0.0, 0.3466], ["H", 0.1667, 0.1667, 0.3466], ["H", 0.3333, 0.5, 0.3466], ["H", 0.5, 0.8333, 0.3466], ["H", 0.5, 0.3333, 0.3466], ["H", 0.6667, 0.6667, 0.3466], ["H", 0.8333, 0.0, 0.3466], ["H", 0.6667, 0.1667, 0.3466], ["H", 0.8333, 0.5, 0.3466], ["H", 0.0, 0.8333, 0.3466], ["H", 0.0, 0.3333, 0.3466], ["Si", 0.9953, 0.4943, 0.9987], ["Si", 0.1639, 0.8321, 0.9978], ["Si", 0.9955, 0.9946, 0.9996], ["Si", 0.1656, 0.3311, 0.0022], ["Si", 0.3289, 0.6613, 0.0006], ["Si", 0.3351, 0.1653, 0.0009], ["Si", 0.4966, 0.4931, 0.0004], ["Si", 0.6634, 0.8269, 0.9994], ["Si", 0.4947, 0.9923, 0.0024], ["Si", 0.6667, 0.3304, 0.0011], ["Si", 0.8332, 0.6629, 0.9971], ["Si", 0.8269, 0.1587, 0.9994], ["C", 0.1625, 0.6639, 0.0126], ["C", 0.3299, 0.9969, 0.0139], ["C", 0.1664, 0.1632, 0.0136], ["C", 0.3318, 0.4972, 0.0148], ["C", 0.4967, 0.8277, 0.0143], ["C", 0.4999, 0.3299, 0.0145], ["C", 0.665, 0.6613, 0.0127], ["C", 0.8297, 0.9953, 0.0136], ["C", 0.6636, 0.1614, 0.0143], ["C", 0.8319, 0.4967, 0.0135], ["C", 0.9985, 0.8304, 0.0129], ["C", 0.9956, 0.3275, 0.0134], ["Si", 0.1653, 0.6664, 0.0551], ["Si", 0.332, 0.9993, 0.0559], ["Si", 0.1669, 0.1657, 0.0558], ["Si", 0.3334, 0.5001, 0.0562], ["Si", 0.4995, 0.8322, 0.056], ["Si", 0.5002, 0.333, 0.0562], ["Si", 0.6668, 0.6658, 0.0551], ["Si", 0.8326, 0.9991, 0.0555], ["Si", 0.6667, 0.1658, 0.0561], ["Si", 0.8333, 0.4999, 0.0554], ["Si", 0.9997, 0.8325, 0.055], ["Si", 0.9987, 0.3322, 0.0556], ["C", 0.1667, 0.5, 0.0697], ["C", 0.3333, 0.8333, 0.0697], ["C", 0.1667, 1.0, 0.0697], ["C", 0.3333, 0.3333, 0.0697], ["C", 0.5, 0.6667, 0.0697], ["C", 0.5, 0.1667, 0.0697], ["C", 0.6667, 0.5, 0.0697], ["C", 0.8333, 0.8333, 0.0697], ["C", 0.6667, 1.0, 0.0697], ["C", 0.8333, 0.3333, 0.0697], ["C", 0.0, 0.6667, 0.0697], ["C", 0.0, 0.1667, 0.0697], ["Si", 0.1667, 0.5, 0.1117], ["Si", 0.3333, 0.8333, 0.1117], ["Si", 0.1667, 1.0, 0.1117], ["Si", 0.3333, 0.3333, 0.1117], ["Si", 0.5, 0.6667, 0.1117], ["Si", 0.5, 0.1667, 0.1117], ["Si", 0.6667, 0.5, 0.1117], ["Si", 0.8333, 0.8333, 0.1117], ["Si", 0.6667, 1.0, 0.1117], ["Si", 0.8333, 0.3333, 0.1117], ["Si", 0.0, 0.6667, 0.1117], ["Si", 0.0, 0.1667, 0.1117], ["C", 0.1667, 0.6667, 0.1256], ["C", 0.3333, 0.0, 0.1256], ["C", 0.1667, 0.1667, 0.1256], ["C", 0.3333, 0.5, 0.1256], ["C", 0.5, 0.8333, 0.1256], ["C", 0.5, 0.3333, 0.1256], ["C", 0.6667, 0.6667, 0.1256], ["C", 0.8333, 0.0, 0.1256], ["C", 0.6667, 0.1667, 0.1256], ["C", 0.8333, 0.5, 0.1256], ["C", 0.0, 0.8333, 0.1256], ["C", 0.0, 0.3333, 0.1256], ["Si", 0.1667, 0.6667, 0.1675], ["Si", 0.3333, 0.0, 0.1675], ["Si", 0.1667, 0.1667, 0.1675], ["Si", 0.3333, 0.5, 0.1675], ["Si", 0.5, 0.8333, 0.1675], ["Si", 0.5, 0.3333, 0.1675], ["Si", 0.6667, 0.6667, 0.1675], ["Si", 0.8333, 0.0, 0.1675], ["Si", 0.6667, 0.1667, 0.1675], ["Si", 0.8333, 0.5, 0.1675], ["Si", 0.0, 0.8333, 0.1675], ["Si", 0.0, 0.3333, 0.1675], ["C", 1.0, 0.5, 0.1813], ["C", 0.1667, 0.8333, 0.1813], ["C", 0.0, 0.0, 0.1813], ["C", 0.1667, 0.3333, 0.1813], ["C", 0.3333, 0.6667, 0.1813], ["C", 0.3333, 0.1667, 0.1813], ["C", 0.5, 0.5, 0.1813], ["C", 0.6667, 0.8333, 0.1813], ["C", 0.5, 1.0, 0.1813], ["C", 0.6667, 0.3333, 0.1813], ["C", 0.8333, 0.6667, 0.1813], ["C", 0.8333, 0.1667, 0.1813], ["Si", 1.0, 0.5, 0.2233], ["Si", 0.1667, 0.8333, 0.2233], ["Si", 0.0, 0.0, 0.2233], ["Si", 0.1667, 0.3333, 0.2233], ["Si", 0.3333, 0.6667, 0.2233], ["Si", 0.3333, 0.1667, 0.2233], ["Si", 0.5, 0.5, 0.2233], ["Si", 0.6667, 0.8333, 0.2233], ["Si", 0.5, 1.0, 0.2233], ["Si", 0.6667, 0.3333, 0.2233], ["Si", 0.8333, 0.6667, 0.2233], ["Si", 0.8333, 0.1667, 0.2233], ["C", 0.1667, 0.6667, 0.2373], ["C", 0.3333, 0.0, 0.2373], ["C", 0.1667, 0.1667, 0.2373], ["C", 0.3333, 0.5, 0.2373], ["C", 0.5, 0.8333, 0.2373], ["C", 0.5, 0.3333, 0.2373], ["C", 0.6667, 0.6667, 0.2373], ["C", 0.8333, 0.0, 0.2373], ["C", 0.6667, 0.1667, 0.2373], ["C", 0.8333, 0.5, 0.2373], ["C", 0.0, 0.8333, 0.2373], ["C", 0.0, 0.3333, 0.2373], ["H", 0.1667, 0.6667, 0.261], ["H", 0.3333, 0.0, 0.261], ["H", 0.1667, 0.1667, 0.261], ["H", 0.3333, 0.5, 0.261], ["H", 0.5, 0.8333, 0.261], ["H", 0.5, 0.3333, 0.261], ["H", 0.6667, 0.6667, 0.261], ["H", 0.8333, 0.0, 0.261], ["H", 0.6667, 0.1667, 0.261], ["H", 0.8333, 0.5, 0.261], ["H", 0.0, 0.8333, 0.261], ["H", 0.0, 0.3333, 0.261], ["Mg", 0.6831, 0.6887, 0.6686], ["O", 0.8534, 0.1902, 0.8035], ["Al", 0.3415, 0.5097, 0.6682], ["O", 0.326, 0.6541, 0.9641], ["O", 0.1811, 0.1726, 0.921], ["O", 0.8206, 0.6494, 0.6434], ["O", 0.4398, 0.6644, 0.8542], ["O", 0.7567, 0.8135, 0.8433], ["O", 0.4987, 0.1651, 0.6941], ["Mg", 0.8511, 0.8298, 0.7663], ["O", 0.3462, 0.3619, 0.6925], ["O", 0.11, 0.0155, 0.7973], ["O", 0.562, 0.2177, 0.8584], ["Al", 0.3132, 0.3264, 0.9431], ["O", 0.7159, 0.1534, 0.7415], ["O", 0.1455, 0.6392, 0.9142], ["Al", 0.5081, 0.1576, 0.9495], ["Mg", 0.3542, 0.6835, 0.7195], ["Al", 0.5298, 0.0736, 0.8793], ["O", 0.1705, 0.3317, 0.9653], ["O", 0.3662, 0.5422, 0.7453], ["Al", 0.4814, 0.817, 0.8769], ["O", 0.0022, 0.3457, 0.7472], ["O", 0.037, 0.5061, 0.799], ["Mg", 0.1038, 0.2244, 0.8864], ["O", 0.3506, 0.6722, 0.644], ["Mg", 0.5142, 0.5205, 0.7207], ["O", 0.4732, 0.4714, 0.9643], ["O", 0.366, 0.8985, 0.8789], ["Mg", 0.9577, 0.6442, 0.9304], ["O", 0.1809, 0.7955, 0.7885], ["O", 0.4957, 0.8013, 0.9155], ["O", 0.8941, 0.6993, 0.7902], ["Mg", 0.4015, 0.4778, 0.8782], ["Mg", 0.3461, 0.3909, 0.7725], ["O", 0.0019, 0.3051, 0.9129], ["O", 0.3571, 0.1779, 0.9623], ["Mg", 0.6755, 0.5265, 0.7766], ["O", 0.8359, 0.1678, 0.6445], ["O", 0.3636, 0.8389, 0.6916], ["Al", 0.8421, 0.3379, 0.7315], ["O", 0.9828, 0.1709, 0.6932], ["Mg", 0.3102, 0.7939, 0.9367], ["O", 0.233, 0.347, 0.8563], ["Mg", 0.546, 0.721, 0.765], ["Mg", 0.4882, 0.0063, 0.7224], ["O", 0.0282, 0.8255, 0.9023], ["Mg", 0.0063, 0.463, 0.8898], ["O", 0.8474, 0.8751, 0.6916], ["O", 0.3383, 0.0395, 0.7501], ["Mg", 0.2298, 0.5036, 0.833], ["Mg", 0.8062, 0.6046, 0.7223], ["Mg", 0.3934, 0.2171, 0.7261], ["Al", 0.5983, 0.6501, 0.8379], ["Al", 0.7101, 0.0727, 0.7768], ["O", 0.4967, 0.6719, 0.6886], ["Mg", 0.4934, 0.6483, 0.9418], ["O", 0.6495, 0.8231, 0.9636], ["O", 0.5899, 0.5258, 0.8647], ["O", 0.6915, 0.6697, 0.7449], ["Al", 0.5114, 0.8418, 0.6686], ["O", 0.5772, 0.1294, 0.917], ["O", 0.5684, 0.0542, 0.7991], ["Al", 0.8321, 0.5148, 0.6683], ["O", 0.6732, 0.5127, 0.69], ["O", 0.9896, 0.4796, 0.9625], ["O", 0.3396, 0.175, 0.6439], ["Al", 0.981, 0.5675, 0.8302], ["O", 0.1842, 0.8362, 0.6442], ["O", 0.5094, 0.3803, 0.7534], ["O", 0.1761, 0.8464, 0.961], ["O", 0.7566, 0.9432, 0.7653], ["Al", 0.8468, 0.018, 0.6669], ["Mg", 0.1094, 0.9651, 0.935], ["Mg", 0.1636, 0.3405, 0.7223], ["O", 0.6586, 0.3095, 0.9645], ["O", 0.9913, 0.5112, 0.6454], ["Mg", 0.0024, 0.171, 0.9439], ["O", 0.9958, 0.0048, 0.9637], ["Mg", 0.7976, 0.0111, 0.8427], ["O", 0.5477, 0.5939, 0.8009], ["Mg", 0.1695, 0.1715, 0.6695], ["O", 0.2105, 0.21, 0.7472], ["Mg", 0.8227, 0.3266, 0.9373], ["O", 0.9932, 0.027, 0.6434], ["O", 0.8338, 0.4595, 0.9049], ["O", 0.8436, 0.6612, 0.962], ["O", 0.486, 0.9924, 0.9652], ["O", 0.9739, 0.6832, 0.6939], ["O", 0.1745, 0.3496, 0.7997], ["Mg", 0.3306, 0.003, 0.6693], ["Mg", 0.0043, 0.3483, 0.6702], ["Mg", 0.9347, 0.8554, 0.8661], ["O", 0.0165, 0.8869, 0.7404], ["Mg", 0.0167, 0.6258, 0.7687], ["O", 0.8162, 0.1503, 0.9618], ["Al", 0.1717, 0.0354, 0.7576], ["O", 0.1815, 0.3539, 0.6447], ["O", 0.6726, 0.8484, 0.6437], ["Mg", 0.8058, 0.0248, 0.7225], ["Mg", 0.6919, 0.4208, 0.8713], ["O", 0.1076, 0.5657, 0.8552], ["O", 0.5069, 0.9938, 0.6442], ["Mg", 0.6694, 0.1757, 0.6707], ["O", 0.8022, 0.4369, 0.8351], ["Al", 0.0126, 0.8723, 0.7002], ["Mg", 0.1339, 0.1813, 0.8255], ["Mg", 0.6351, 0.9715, 0.9403], ["Mg", 0.6775, 0.2309, 0.8235], ["O", 0.3418, 0.471, 0.9185], ["Al", 0.0142, 0.3404, 0.7862], ["O", 0.1934, 0.5129, 0.6915], ["O", 0.4617, 0.8424, 0.7504], ["Mg", 0.1657, 0.681, 0.6712], ["O", 0.8408, 0.3652, 0.6924], ["O", 0.0309, 0.7592, 0.8423], ["O", 0.6359, 0.9921, 0.8677], ["O", 0.6799, 0.3465, 0.6446], ["O", 0.1791, 0.0185, 0.6918], ["O", 0.4911, 0.5057, 0.6438], ["Al", 0.0608, 0.8348, 0.8062], ["Mg", 0.3811, 0.9257, 0.7788], ["Mg", 0.5053, 0.3388, 0.6683], ["Mg", 0.1541, 0.7629, 0.878], ["Mg", 0.164, 0.4905, 0.9388], ["O", 0.8348, 0.4814, 0.7497], ["O", 0.9928, 0.0675, 0.8579], ["O", 0.6725, 0.9939, 0.6884]]}, "definitions": "The barrier for holes is the channel's valence edge less the insulator's, and that for electrons is the insulator's conduction edge less the channel's. By our own rule, the glass's valence edge passes over one filled level for every 20 anions, which in oxides usually puts it 0.2 to 0.7 eV under the highest, and with nitrogen can put it further. Its conduction edge passes over up to as many empty levels that are spread over fewer than ten atoms.", "run_times": ["r²SCAN and HSE06 on the channel's crystal (8 atoms): 8 s on 16 vCPUs (Intel Xeon).", "melt, quench and vibrations of the glass with PET-MAD, 6 runs (129 atoms): 3,215 to 3,412 s each on 4 vCPUs (AMD EPYC).", "r²SCAN relaxation of the glass in the DFT code, 6 runs (129 atoms): 93 to 545 s each on 16 vCPUs (AMD EPYC, Intel Xeon).", "levels of the glass in the DFT code, once with HSE06 and twice with dielectric-dependent PBE0, 6 runs (129 atoms): 276 to 616 s each on 16 vCPUs (AMD EPYC, Intel Xeon).", "melt and quench of the insulator on the channel with PET-MAD, 10 runs (296 atoms): 680 to 1,750 s each on 16 vCPUs (AMD EPYC, Intel Xeon).", "r²SCAN relaxation of the stack in the DFT code, 10 runs (392 atoms): 143 to 506 s each on 16 vCPUs (AMD EPYC, Intel Xeon)."]}